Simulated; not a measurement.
{"series": "The intrinsic stacking fault on (1 1 1) in zinc-blende AlSb, by biaxial strain", "what_changes": "the biaxial strain", "about": "These values are gathered from the members' own records, and the series may have further members that aren't given here. A pair of members is compared in the methods that have both. The methods disagree on it if two put it in opposite orders, each by more than any stated margin, and it's otherwise too close to tell if one is within that margin. Signs are counted likewise. A percentage is null where the mean size is within the margin. Agreement between methods doesn't show that they're right.", "quantities": [{"quantity": "the fault's energy, in mJ/m²", "methods_and_checks": [{"for": ["−2% of biaxial strain", "+2% of biaxial strain"], "about": "r²SCAN relaxed a member in the DFT code, with plane waves and PAW, and any other functional is a single point on that structure, scaled to its own volume but for HSE06 and TASK. The strain lies in the fault's plane, and the crystal is free along the normal. Against measured intrinsic, I2 and single Shockley faults in 20 semiconductors, the median error was 10% (6 mJ/m²) in r²SCAN, 11% in HSE06, 18% in PBEsol and 29% in LDA. r²SCAN missed by a factor of 1.7 to 4.6 in ZnO, where it was low, and in GaN, InN, BeO, ZnS and ZnSe, where it was high. Other stackings' energies weren't checked. The effect of strain or of carriers hasn't been checked against measurements."}, {"for": ["none"], "about": "r²SCAN relaxed a member in the DFT code, with plane waves and PAW, and any other functional is a single point on that structure, scaled to its own volume but for HSE06 and TASK. Against measured intrinsic, I2 and single Shockley faults in 20 semiconductors, the median error was 10% (6 mJ/m²) in r²SCAN, 11% in HSE06, 18% in PBEsol and 29% in LDA. r²SCAN missed by a factor of 1.7 to 4.6 in ZnO, where it was low, and in GaN, InN, BeO, ZnS and ZnSe, where it was high. Other stackings' energies weren't checked."}], "members": [{"member": "−2% of biaxial strain", "r2SCAN": 18.9, "HSE06": 18.1, "PBEsol": 12.6, "LDA": 13.0}, {"member": "none", "r2SCAN": 29.4, "HSE06": 27.4, "PBEsol": 22.2, "LDA": 23.5}, {"member": "+2% of biaxial strain", "r2SCAN": 40.6, "HSE06": 37.1, "PBEsol": 32.5, "LDA": 34.7}], "agreement": {"margin": 2.0, "all methods": {"on_each_member's_sign": {"agree": 3, "disagree": 0}, "on_each_pair's_order": {"agree": 3, "disagree": 0}}, "HSE06 against r2SCAN": {"on_each_member's_sign": {"agree": 3, "disagree": 0}, "on_each_pair's_order": {"agree": 3, "disagree": 0}, "mean_difference": -2.1, "mean_absolute_difference_as_percent_of_the_mean_size": 7.1, "mean_absolute_difference_in_changes_between_members_as_percent_of_their_mean_size": 12.4}, "PBEsol against r2SCAN": {"on_each_member's_sign": {"agree": 3, "disagree": 0}, "on_each_pair's_order": {"agree": 3, "disagree": 0}, "mean_difference": -7.2, "mean_absolute_difference_as_percent_of_the_mean_size": 24.3, "mean_absolute_difference_in_changes_between_members_as_percent_of_their_mean_size": 8.3}, "LDA against r2SCAN": {"on_each_member's_sign": {"agree": 3, "disagree": 0}, "on_each_pair's_order": {"agree": 3, "disagree": 0}, "mean_difference": -5.9, "mean_absolute_difference_as_percent_of_the_mean_size": 19.9, "mean_absolute_difference_in_changes_between_members_as_percent_of_their_mean_size": 0.0}}}, {"quantity": "the narrowing of the gap in the repeated cell, in eV", "methods_and_checks": [{"for": ["−2% of biaxial strain", "+2% of biaxial strain"], "about": "Repeating the fault confines an edge that it doesn't bind, which lessens a narrowing or makes it negative. A lone fault has no such part. r²SCAN relaxed a member in the DFT code, with plane waves and PAW, and any other functional is a single point on that structure, scaled to its own volume but for HSE06 and TASK. Against 12 measured falls of an exciton's energy at stacking faults, HSE06's narrowing had a median error of 23% (0.03 eV). It was within 15% for six of seven faults in 4H-SiC and 78% too large for the (4,1) fault, and 31 to 52% too small in GaN, ZnO and GaAs. Other boundaries' levels weren't checked. Cells half as long again moved five narrowings by 0.02 eV (14%) on average, and more than doubled 3C-SiC's, which is polar. The effect of strain or of carriers hasn't been checked against measurements."}, {"for": ["none"], "about": "Repeating the fault confines an edge that it doesn't bind, which lessens a narrowing or makes it negative. A lone fault has no such part. r²SCAN relaxed a member in the DFT code, with plane waves and PAW, and any other functional is a single point on that structure, scaled to its own volume but for HSE06 and TASK. Against 12 measured falls of an exciton's energy at stacking faults, HSE06's narrowing had a median error of 23% (0.03 eV). It was within 15% for six of seven faults in 4H-SiC and 78% too large for the (4,1) fault, and 31 to 52% too small in GaN, ZnO and GaAs. Other boundaries' levels weren't checked. Cells half as long again moved five narrowings by 0.02 eV (14%) on average, and more than doubled 3C-SiC's, which is polar."}], "members": [{"member": "−2% of biaxial strain", "HSE06": 0.006, "r2SCAN": 0.001, "TASK": -0.011}, {"member": "none", "HSE06": 0.03, "r2SCAN": 0.031, "TASK": 0.009}, {"member": "+2% of biaxial strain", "HSE06": 0.118, "r2SCAN": 0.108, "TASK": 0.127}], "agreement": {"margin": 0.01, "all methods": {"on_each_member's_sign": {"agree": 1, "disagree": 0, "too_close_to_tell": 2}, "on_each_pair's_order": {"agree": 3, "disagree": 0}}, "r2SCAN against HSE06": {"on_each_member's_sign": {"agree": 2, "disagree": 0, "too_close_to_tell": 1}, "on_each_pair's_order": {"agree": 3, "disagree": 0}, "mean_difference": -0.00467, "mean_absolute_difference_as_percent_of_the_mean_size": 10.4, "mean_absolute_difference_in_changes_between_members_as_percent_of_their_mean_size": 9.8}, "TASK against HSE06": {"on_each_member's_sign": {"agree": 1, "disagree": 0, "too_close_to_tell": 2}, "on_each_pair's_order": {"agree": 3, "disagree": 0}, "mean_difference": -0.00967, "mean_absolute_difference_as_percent_of_the_mean_size": 30.5, "mean_absolute_difference_in_changes_between_members_as_percent_of_their_mean_size": 26.8}}}]}